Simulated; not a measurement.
{"property": "binding of a point defect to a dislocation", "host": "ZnTe", "host_structure": "zinc-blende", "dislocation": "30° Shockley partial", "burgers_vector": "1/6⟨112⟩, 2.50 Å long", "line": "⟨110⟩", "glide_plane": "{111}", "core": "Te core", "form": "a bonding that the learned potential proposed", "defect": "Al in place of Zn", "series": ["Substitutes for Zn, and its vacancy, at the 30° Shockley partial (Te core) in ZnTe, by defect", "Al in place of Zn at the dislocations of ZnTe, by dislocation"], "definition": "The defect's energy in the perfect crystal less that at its best place found at the core, each over the same cell without it, so that a positive value means attraction. The defect is defined by the atoms added and removed, and may take any shape. The main value has the Fermi level at the middle of each method's own gap, and on each side the charge that HSE06 makes stable there, among those found. The cores' own bands keep their filling.", "cell": "A periodic cell of 576 atoms, 17.3 Å long along the line, has two straight dislocations of opposite sign, joined by a ribbon of intrinsic stacking fault. Each lies 21 Å from the nearest other, and the cell was strained to cancel its mean stress, except along the line. The two cores are chemically unlike, and can carry opposite charges, which shifts each one's electrostatic potential. One dislocation takes the defect.", "method": "Plane-wave PAW DFT in our DFT code, at 0 K, with no vibrations or spin–orbit coupling. Every run has a cutoff of 330 eV (the middle of its fade, and below the program's default for many elements), with our DFT code's larger frozen core for Te, and Gaussian smearing of 0.01 eV. r²SCAN relaxed the structures, at its own lattice. The values in HSE06 and a dielectric-dependent r²SCAN hybrid (12.7% exact exchange, which is 1/ε∞ in r²SCAN) are single points on those. Each supercell's energy follows our DFT code's search for lower electronic states, magnetic ones included. The reference is a perfect supercell of 576 atoms with the same length along the line. Forces are under 0.02 eV/Å, at the k-point (¼, ¼, ¼). Charged cells have Kumagai and Oba's correction, with r²SCAN's static permittivity (a mean of 10.5), and the two cells are aligned by the potential at the atoms farthest from the cores. A charge counts only where our own test finds its carriers bound to the defect, and not spread through the cell or along a core. A carrier that only a hybrid's own relaxation would trap is missed.", "search": "At the core the learned potential PET-MAD made 62 relaxations, from unlike sites and from random leaps. At each charge of the main search another learned potential relaxed 42 starts. DFT relaxed 23 structures: the lowest of those and some sites picked for their strain or bonding, and at other charges its own lowest and some with a bond opened. The perfect crystal was searched likewise, with 9 in DFT.", "known_errors": "This kind of calculation missed its small check against measurements. In Si, r²SCAN binds neutral O 44% and neutral B 90% more strongly than measured, and neutral Au 53% more weakly, though measurements average over sites. A weaker check of sites, mostly against images of nitride alloys, passed with 9 of 10: in eight cases in GaN, AlN and diamond (four from one experiment) r²SCAN puts the solute on the observed side of the core, as its size alone would, and in GaN it picks the dislocation that gathers more Al, but not the one that gathers more Mg. Binding energies in other hosts, and the charge levels, are unchecked. In 15 repeats, a cell with 1.8 times the atoms changed r²SCAN's binding by 0.025 eV (3%) on average, and by up to 0.08 eV (20%) for a charged dopant in GaAs. In 5, a longer line changed it by 0.016 eV (1%) on average. In 29 random cases, two searches from different seeds, one twice as wide and neither with exchanges of atoms, gave main values within 0.05 eV in 25. For a vacancy and an interstitial in SiC they differed by 0.6 and 0.7 eV (19 and 66%). In 6 cases the energy at some charge differed by over 0.1 eV, so the other charges and the levels are less sure. On 67 bindings in 14 semiconductors, r²SCAN in VASP differed by 0.024 eV (2%) on average, and at most by 0.18 eV (43%), for Cu in InP. That leaves out five in which VASP ended in another spin state, and those in which it gave no value. In 58 tests of r²SCAN, PBEsol and RPBE on small cells, these settings gave forces within 0.5% of those at 600 eV with the default cores.", "doubts": ["A charged defect's binding here includes the electrostatic potential of a charged line, which depends on the distance to the other core, and in a real crystal on its screening."], "charge": {"at_the_core": 1, "in_the_perfect_crystal": 1}, "binding_energy_eV": {"r²SCAN": 0.54, "HSE06": 0.58, "dielectric-dependent r²SCAN hybrid": 0.57}, "agreement": "All find attraction. They span 0.04 eV, or 7% of their mean size.", "by_charge": {"+3": {"r²SCAN at the core": "4 Te at 2.57–2.68 Å, 0.0 μB, but not stable while the clean core is neutral, so the core itself may hold these carriers", "r²SCAN in the perfect crystal": "not calculated"}, "+2": {"r²SCAN at the core": "4 Te at 2.56–2.67 Å, 1.0 μB, but not stable while the clean core is neutral, so the core itself may hold these carriers", "r²SCAN in the perfect crystal": "not calculated"}, "+1": {"r²SCAN at the core": "4 Te at 2.59–2.71 Å, 0.0 μB", "r²SCAN in the perfect crystal": "4 Te at 2.65 Å, 0.0 μB", "binding_eV": {"r²SCAN": 0.54, "HSE06": 0.58}}, "0": {"r²SCAN at the core": "changes the other dislocation's bonds, probably by passing carriers to it", "r²SCAN in the perfect crystal": "leaves electrons in a band"}, "−1": {"r²SCAN at the core": "changes the other dislocation's bonds, probably by passing carriers to it", "r²SCAN in the perfect crystal": "3 Te + 3 Zn at 2.79–2.96 Å, 0.0 μB, and metastable, as freeing carriers to a band gains 0.38 eV"}, "−3": {"r²SCAN at the core": "not calculated", "r²SCAN in the perfect crystal": "leaves electrons in a band"}}, "charge_levels": {"about": "Transitions between the charges that count, in eV above the perfect crystal's valence edge, so with no shallow, hydrogen-like ones. HSE06 has only the charges that r²SCAN makes stable, or nearly so, in or near its gap, at the core or in the crystal. The core's are given only within the window in which the clean core stays neutral, as judged by the clean array's bands and by opening or forming a bond to trap two carriers, with like trials of one. Here it's narrowed by a deeper trap, which separate runs found by relaxing a guest's charged form without the guest.", "r²SCAN": {"crystal's_gap": 1.8, "in_the_perfect_crystal": "none found", "window": [0.48, 1.64], "at_the_core": "none found", "binding_eV_with_the_Fermi_level_at_the_window's_ends": [0.54, 0.54]}, "HSE06": {"crystal's_gap": 2.24, "in_the_perfect_crystal": "none found", "window": [0.8, 2.08], "at_the_core": "none found", "binding_eV_with_the_Fermi_level_at_the_window's_ends": [0.58, 0.58]}}, "by_place": {"about": "r²SCAN's binding at each unlike place that it relaxed, with the charge +1 there and in the perfect crystal.", "columns": ["x from the core's middle (Å)", "y", "the clean site's volume (% over the crystal's)", "nearest atoms", "binding (eV)"], "rows": [[-0.7, 0.4, -2.2, "4 Te at 2.59–2.71 Å", 0.54], [0.3, 0.4, -2.0, "4 Te at 2.59–2.71 Å", 0.54], [0.2, 0.3, -2.2, "4 Te at 2.59–2.73 Å", 0.53], [-0.6, 0.3, -2.0, "4 Te at 2.60–2.73 Å", 0.52], [-2.1, -3.1, -0.8, "4 Te at 2.59–2.67 Å", 0.49], [-4.4, 0.4, -1.1, "4 Te at 2.57–2.69 Å", 0.46], [0.2, 0.4, -2.2, "4 Te at 2.56–2.68 Å", 0.39], [2.3, 3.9, 4.3, "4 Te at 2.64–2.70 Å", 0.17], [11.7, -10.1, 0.0, "4 Te at 2.65 Å", 0.0, "between the dislocations"]]}, "structures_in_r²SCAN": {"about": "Of the main states. Atoms are given in Å from the guest, with z along the line, and at the core y normal to {111}. The crystal's nearest neighbours are 2.65 Å apart. A Löwdin charge depends on its basis, and suits only a comparison of the two places.", "clean_core": {"period_ang": 8.65, "in_8.65_ang_of_line": {"rings_of_3_4_5_or_7_atoms": {"4": 1}, "atoms_without_their_four_usual_neighbours": {"Te bonded to 3 Zn": 2}}, "shortest_and_longest_bonds_ang": {"Zn–Te": [2.56, 2.75]}, "least_and_greatest_bond_angle_deg": [84, 134]}, "at_the_core": {"ang_from_the_core's_middle": 0.8, "side": "level with its middle", "clean_site's_Voronoi_volume_percent_over_the_crystal's": -2.2, "clean_site's_neighbours": {"Te": 4}, "electron's_potential_energy_at_the_clean_site_over_the_far_atoms'_eV": 0.57, "nearest_atoms": "4 Te at 2.59–2.71 Å", "ang_off_its_site": 0.08, "host_atoms_that_moved_over_0.3_bonds": 0, "Lowdin_charge_e": 0.22, "moment_added_to_the_cell_muB": 0.0, "charge_correction_eV": 0.07, "atoms": ["Al 0.00 0.00 0.00", "Te -1.24 -0.83 2.11", "Te 2.25 -0.84 -1.10", "Te -1.26 -0.76 -2.27", "Te 0.46 2.64 0.40", "Zn 1.03 0.04 -3.46", "Te 2.23 -0.86 3.12", "Zn -1.34 -3.43 1.77", "Zn -0.80 3.61 -1.80", "Zn -3.67 0.11 2.01", "Zn 2.35 -3.49 -0.73", "Zn -3.72 0.19 -2.28", "Te -0.11 -4.37 -0.40", "Zn -0.78 3.46 2.64", "Zn -1.30 -3.45 -2.53", "Te 0.57 2.68 -3.84", "Zn 3.09 3.50 0.69"]}, "in_the_perfect_crystal": {"nearest_atoms": "4 Te at 2.65 Å", "ang_off_its_site": 0.0, "host_atoms_that_moved_over_0.3_bonds": 0, "Lowdin_charge_e": 0.23, "moment_added_to_the_cell_muB": 0.0, "charge_correction_eV": 0.07, "atoms": ["Al 0.00 0.00 0.00", "Te 0.00 2.65 0.00", "Te -2.49 -0.88 0.00", "Te 1.25 -0.88 2.16", "Te 1.25 -0.88 -2.16", "Zn -1.28 3.54 2.21", "Zn -3.76 0.02 2.21", "Zn -0.03 0.02 4.36", "Zn -3.76 0.02 -2.21", "Zn -1.28 3.54 -2.21", "Zn 3.79 0.02 2.15", "Zn 1.24 -3.58 2.15", "Zn -0.03 0.02 -4.36", "Zn 1.24 -3.58 -2.15", "Zn 3.79 0.02 -2.15", "Zn -2.48 -3.58 0.00", "Zn 2.55 3.54 0.00"]}}, "run_times": ["r²SCAN relaxation of the host alone in the dipole's cell, with a search for lower electronic states, in our DFT code (576 atoms): 57 s on one H100.", "a search of a defect's sites and shapes, with the learned potential PET-MAD, 2 runs (576 atoms): 145 to 206 s each on 16 vCPUs (AMD EPYC, Intel Xeon).", "r²SCAN relaxation of the defect in the dipole's cell, with a search for lower electronic states, in our DFT code, 23 runs (576 atoms): 55 to 159 s each on one H100.", "relaxations with a learned potential, and not DFT, 9 runs (576 atoms): 3 to 7 s each on one shared H100.", "r²SCAN relaxation of the host after the guest has left, in the dipole's cell, with a search for lower electronic states, in our DFT code, 4 runs (576 atoms): 69 to 85 s each on one H100.", "HSE06 single point of the defect in the dipole's cell, with a search for lower electronic states, in our DFT code, 4 runs (576 atoms): 131 to 138 s each on one H100.", "HSE06 single point of the host alone in the dipole's cell, with a search for lower electronic states, in our DFT code (576 atoms): 124 s on one H100.", "r²SCAN relaxation of carriers that the clean core traps, in the dipole's cell, with a search for lower electronic states, in our DFT code, 7 runs (576 atoms): 152 to 400 s each on one H100.", "HSE06 single point of carriers that the clean core traps, in the dipole's cell, with a search for lower electronic states, in our DFT code, 2 runs (576 atoms): 153 to 161 s each on one H100.", "dielectric-dependent r²SCAN hybrid single point of the defect in the dipole's cell, with a search for lower electronic states, in our DFT code (576 atoms): 188 s on one H100.", "dielectric-dependent r²SCAN hybrid single point of the host alone in the dipole's cell, with a search for lower electronic states, in our DFT code (576 atoms): 190 s on one H100.", "r²SCAN relaxation of the host alone in the perfect supercell, with a search for lower electronic states, in our DFT code (576 atoms): 49 s on one H100.", "r²SCAN relaxation of the defect in the perfect supercell, with a search for lower electronic states, in our DFT code, 9 runs (576 atoms): 56 to 130 s each on one H100.", "HSE06 single point of the defect in the perfect supercell, with a search for lower electronic states, in our DFT code, 2 runs (576 atoms): 137 to 143 s each on one H100.", "HSE06 single point of the host alone in the perfect supercell, with a search for lower electronic states, in our DFT code (576 atoms): 127 s on one H100.", "dielectric-dependent r²SCAN hybrid single point of the defect in the perfect supercell, with a search for lower electronic states, in our DFT code (576 atoms): 191 s on one H100.", "dielectric-dependent r²SCAN hybrid single point of the host alone in the perfect supercell, with a search for lower electronic states, in our DFT code (576 atoms): 191 s on one H100."]}